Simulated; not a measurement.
{"formula": "C6H24I2N4O2", "space_group": "P2_1/c", "property": "electric field gradients and quadrupole couplings", "method": {"name": "r²SCAN+rVV10", "program": "dft", "known_error": "In our tests on 74 crystals, 83 quadrupole couplings of various elements lay typically 10% from the measured ones, and within 25% four times in five, though small ones can be far off."}, "notes": ["The gradients are for atoms at rest. Vzz is the tensor's principal value of largest size. A coupling is the size of eQVzz/h, for the isotope's tabulated quadrupole moment Q (Stone, IAEA, INDC(NDS)-0833, 2021). A site's number counts its element's sites in the structure's order.", "Spin–orbit coupling is left out, which can move the gradients at and beside I. In our tests it moved some heavy elements' by next to nothing, and Bi's in Bi₂Se₃ by over half.", "Our tests had no ²H, and no ¹⁴N in a molecule. Where water or a CH₃, NH₃ or NH₄ group turns, a measured coupling is an average, and can be far smaller.", "The remaining notes are on the crystal's structure and ground state.", "In a crystal of molecules, the gap in r²SCAN+rVV10 was typically 35 to 45% narrower than by G₀W₀ in our tests.", "With spin–orbit coupling a gap in r²SCAN+rVV10 is usually too narrow, so it needn't be nearer the real one than the gap without."], "caution": "Some of these results are doubtful; see the notes after them.", "values": {"sites": {"C1": {"Vzz_1e21_V_per_m2": 3.62, "asymmetry": 0.22}, "C2": {"Vzz_1e21_V_per_m2": 2.41, "asymmetry": 0.34}, "C3": {"Vzz_1e21_V_per_m2": 2.1, "asymmetry": 0.63}, "H1": {"Vzz_1e21_V_per_m2": 2.79, "asymmetry": 0.02, "isotope": "2H", "quadrupole_coupling_size_MHz": 0.193, "highest_NQR_line_MHz": 0.146}, "H2": {"Vzz_1e21_V_per_m2": 2.61, "asymmetry": 0.07, "isotope": "2H", "quadrupole_coupling_size_MHz": 0.18, "highest_NQR_line_MHz": 0.138}, "H3": {"Vzz_1e21_V_per_m2": 3.24, "asymmetry": 0.15, "isotope": "2H", "quadrupole_coupling_size_MHz": 0.224, "highest_NQR_line_MHz": 0.177}, "H4": {"Vzz_1e21_V_per_m2": 2.65, "asymmetry": 0.07, "isotope": "2H", "quadrupole_coupling_size_MHz": 0.183, "highest_NQR_line_MHz": 0.141}, "H5": {"Vzz_1e21_V_per_m2": 2.96, "asymmetry": 0.03, "isotope": "2H", "quadrupole_coupling_size_MHz": 0.204, "highest_NQR_line_MHz": 0.154}, "H6": {"Vzz_1e21_V_per_m2": 2.63, "asymmetry": 0.06, "isotope": "2H", "quadrupole_coupling_size_MHz": 0.182, "highest_NQR_line_MHz": 0.139}, "H7": {"Vzz_1e21_V_per_m2": 2.54, "asymmetry": 0.06, "isotope": "2H", "quadrupole_coupling_size_MHz": 0.176, "highest_NQR_line_MHz": 0.134}, "H8": {"Vzz_1e21_V_per_m2": 1.93, "asymmetry": 0.03, "isotope": "2H", "quadrupole_coupling_size_MHz": 0.134, "highest_NQR_line_MHz": 0.101}, "H9": {"Vzz_1e21_V_per_m2": 2.58, "asymmetry": 0.06, "isotope": "2H", "quadrupole_coupling_size_MHz": 0.179, "highest_NQR_line_MHz": 0.136}, "H10": {"Vzz_1e21_V_per_m2": 2.55, "asymmetry": 0.05, "isotope": "2H", "quadrupole_coupling_size_MHz": 0.176, "highest_NQR_line_MHz": 0.134}, "H11": {"Vzz_1e21_V_per_m2": 2.29, "asymmetry": 0.19, "isotope": "2H", "quadrupole_coupling_size_MHz": 0.158, "highest_NQR_line_MHz": 0.126}, "H12": {"Vzz_1e21_V_per_m2": 3.94, "asymmetry": 0.11, "isotope": "2H", "quadrupole_coupling_size_MHz": 0.272, "highest_NQR_line_MHz": 0.212}, "O": {"Vzz_1e21_V_per_m2": -12.9, "asymmetry": 0.87, "isotope": "17O", "quadrupole_coupling_size_MHz": 7.98, "highest_NQR_line_MHz": 2.16}, "N1": {"Vzz_1e21_V_per_m2": -9.09, "asymmetry": 0.23, "isotope": "14N", "quadrupole_coupling_size_MHz": 4.49, "highest_NQR_line_MHz": 3.63}, "N2": {"Vzz_1e21_V_per_m2": 2.35, "asymmetry": 0.84, "isotope": "14N", "quadrupole_coupling_size_MHz": 1.16, "highest_NQR_line_MHz": 1.12}, "I": {"Vzz_1e21_V_per_m2": -9.31, "asymmetry": 0.56, "Vzz_axis": "at 77° to the line to its nearest atom, an H", "isotope": "127I", "quadrupole_coupling_size_MHz": 155, "highest_NQR_line_MHz": 44.0}}}, "structure": {"cell": {"a": 4.644, "b": 11.285, "c": 13.63, "beta": 90.93}, "sites": [["C", "4e", 0.0824, 0.0988, 0.1975], ["C", "4e", 0.0961, 0.5149, 0.0437], ["C", "4e", 0.1009, 0.5744, 0.2137], ["H", "4e", -0.0129, 0.652, 0.4478], ["H", "4e", 0.2011, 0.0199, 0.1751], ["H", "4e", 0.214, 0.1073, 0.3866], ["H", "4e", 0.2333, 0.1713, 0.2118], ["H", "4e", 0.2471, 0.568, 0.4046], ["H", "4e", 0.2512, 0.5022, 0.2305], ["H", "4e", 0.2273, 0.6538, 0.1958], ["H", "4e", 0.2216, 0.713, 0.3679], ["H", "4e", 0.24, 0.0594, 0.561], ["H", "4e", 0.2318, 0.592, 0.0266], ["H", "4e", 0.2662, 0.5868, 0.8424], ["H", "4e", 0.4161, 0.6617, 0.7589], ["O", "4e", 0.3711, 0.6635, 0.8284], ["N", "4e", 0.0798, 0.038, 0.3698], ["N", "4e", 0.1068, 0.6353, 0.3859], ["I", "4e", 0.3759, 0.1641, 0.9169]], "relaxed_in": "r²SCAN+rVV10", "starting_structure": "a measured one from the Crystallography Open Database"}, "ground_state": {"method": "r²SCAN+rVV10", "program": "dft", "energy_above_hull_meV_per_atom": 77, "magnetic_order": "none"}, "notes_on_the_results": {"notes": ["By Löwdin's projections, I's p orbital along the axis of Vzz holds 1.94 electrons, and the two across it 1.86 each on average. These counts move charge from anions to cations, so they compare only between sites with like neighbours, and to about 0.03 electron. In our tests an imbalance of under 0.2 electron followed the gradient poorly.", "Where the asymmetry is near 1, Vzz's sign and axis say little.", "The remaining notes are on the crystal's structure and ground state.", "Its volume ends 5% smaller than in the measured structure from which it began. The calculation leaves out thermal and zero-point expansion."]}, "run_times": {"this_property": ["r²SCAN+rVV10 single point with electric field gradients (76 atoms, 56 k-points): 34 s on 16 vCPUs (Intel Xeon).", "r²SCAN+rVV10 single point (76 atoms, 56 k-points): 28 s on 16 vCPUs (AMD EPYC).", "Together these used 17 vCPU-minutes."]}}